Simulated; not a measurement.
{"formula": "SrCO3", "space_group": "P2_1/m", "property": "electric field gradients and quadrupole couplings", "method": {"name": "r²SCAN", "program": "dft", "known_error": "In our tests on 74 crystals, 83 quadrupole couplings of various elements lay typically 10% from the measured ones, and within 25% four times in five, though small ones can be far off."}, "notes": ["The gradients are for atoms at rest. Vzz is the tensor's principal value of largest size. A coupling is the size of eQVzz/h, for the isotope's tabulated quadrupole moment Q (Stone, IAEA, INDC(NDS)-0833, 2021). A site's number counts its element's sites in the structure's order.", "The remaining notes are on the crystal's structure and ground state.", "The gap in r²SCAN is typically 20 to 30% too narrow, by our tests."], "caution": "Some of these results are doubtful; see the notes after them.", "values": {"sites": {"Sr": {"Vzz_1e21_V_per_m2": -3.05, "asymmetry": 0.86, "isotope": "87Sr", "quadrupole_coupling_size_MHz": 22.5, "highest_NQR_line_MHz": 3.51}, "C": {"Vzz_1e21_V_per_m2": 3.06, "asymmetry": 0.01}, "O1": {"Vzz_1e21_V_per_m2": 11.7, "asymmetry": 0.92, "Vzz_axis": "towards a neighbouring C", "isotope": "17O", "quadrupole_coupling_size_MHz": 7.25, "highest_NQR_line_MHz": 1.94}, "O2": {"Vzz_1e21_V_per_m2": 11.8, "asymmetry": 0.98, "isotope": "17O", "quadrupole_coupling_size_MHz": 7.28, "highest_NQR_line_MHz": 1.93}}}, "measured": ["Measured on SrCO3 (Pnma): field gradient asymmetry 0.16 (for Sr, by nuclear magnetic resonance, on a powder).", "Measured on SrCO3 (Pnma): quadrupole coupling 8.4 MHz (for Sr, for ⁸⁷Sr, by nuclear magnetic resonance, on a powder)."], "structure": {"cell": {"a": 4.298, "b": 5.081, "c": 6.419, "beta": 108.22}, "sites": [["Sr", "2e", 0.1082, 0.25, 0.2723], ["C", "2e", 0.5013, 0.25, 0.746], ["O", "2e", 0.8029, 0.25, 0.8683], ["O", "4f", 0.3554, 0.0307, 0.6785]], "relaxed_in": "r²SCAN", "starting_structure": "a guess, made by putting other elements into another crystal's structure, and relaxing or resizing it with learned potentials"}, "ground_state": {"method": "r²SCAN", "program": "dft", "energy_above_hull_meV_per_atom": 18, "magnetic_order": "none"}, "notes_on_the_results": {"notes": ["By Löwdin's projections, O1's p orbital along the axis of Vzz holds 1.42 electrons, and the two across it 1.72 each on average; O2's p orbital along the axis of Vzz holds 1.42 electrons, and the two across it 1.72 each on average. These counts move charge from anions to cations, so they compare only between sites with like neighbours, and to about 0.03 electron. In our tests such counts followed large changes of a gradient, but not always those of about 10%.", "Where the asymmetry is near 1, Vzz's sign and axis say little.", "The remaining notes are on the crystal's structure and ground state.", "The crystal's relaxation began in space group P-1 with 10 atoms in the primitive cell, and ended within 0.03 Å of the higher symmetry of space group P2_1/m.", "The crystal lies 18 meV per atom above another structure of this formula, a measured one (COD 9008198) in space group Pnma."]}, "run_times": {"this_property": ["r²SCAN single point with electric field gradients (10 atoms, 270 k-points): 11 s on 4 vCPUs (AMD EPYC).", "r²SCAN single point (10 atoms, 270 k-points): 16 s on 4 vCPUs (AMD EPYC).", "Together these used 1.8 vCPU-minutes."]}}